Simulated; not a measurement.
{"formula": "MnGeF6", "space_group": "R-3", "property": "effective masses", "method": {"name": "r²SCAN+U without spin–orbit coupling or phonons, as the bare bands' conductivity masses, averaged over each edge's carriers at 300 K", "program": "The DFT code and BoltzTraP2 26.3.1"}, "notes": ["A carrier's mass is the harmonic mean over directions.", "The distance to the next band is the least at one k-point, among the states within 0.1 eV of the edge.", "The masses are averaged over magnetic domains.", "The moments are held in their order, which a real crystal may have lost at 300 K. Another order, even of nearly the same energy, can halve or double a heavy mass.", "These masses can depend strongly on the U, and with the same U two codes differed by a quarter in one of our tests. Real carriers in such a crystal may hop as small polarons, which are left out.", "The remaining notes are on the crystal's structure and ground state.", "In our tests on five chlorides and bromides, the gap in r²SCAN with a U was up to 1.5 eV too narrow. We have tested no fluoride, whose gap may be several eV too narrow.", "r²SCAN+U can choose the wrong magnetic order, or give one to a crystal that really has none."], "caution": "Some of these results are doubtful; see the notes after them.", "structure": {"cell": {"a": 5.083, "c": 13.656}, "sites": [["Mn", "3a", 0, 0, 0], ["Ge", "3b", 0, 0, 0.5], ["F", "18f", 0.0312, 0.3927, 0.243]], "relaxed_in": "r²SCAN+U (U = 1.7 eV on Mn)", "starting_structure": "a calculated one from the Alexandria database"}, "values": {"electron_mass_mₑ": 0.6, "electron_masses_by_direction_mₑ": {"in the ab plane": 0.62, "along c": 0.57}, "electron_density_of_states_mass_mₑ": 0.6, "effective_density_of_conduction_states_at_300_K_per_cm3": 1.2e+19, "distance_to_the_next_conduction_band_of_its_spin_eV": 1.39, "hole_mass_mₑ": 5.4, "hole_masses_by_direction_mₑ": {"in the ab plane": 6.8, "along c": 3.8}, "hole_density_of_states_mass_mₑ": 7.4, "effective_density_of_valence_states_at_300_K_per_cm3": 5e+20, "distance_to_the_next_valence_band_of_its_spin_eV": 0.08}, "ground_state": {"method": "r²SCAN+U", "program": "dft", "energy_above_hull_meV_per_atom": 0, "magnetic_order": "antiferromagnetic"}, "notes_on_the_results": {"notes": ["The magnetic cell is twice as large as the crystal's primitive cell. That folds the bands, so the next band can be the same one, brought from another wavevector."], "on_the_method": {"known_error": "We have no test on magnets or on bands as narrow as its holes', whose masses depend strongly on the functional and the U, and whose real carriers often hop as small polarons."}}, "run_times": {"this_property": ["r²SCAN+U single point with band energies, 6 runs (16 atoms, 216 k-points, spin-polarised): from 11 s (bands at 1 k-point) to 38 s (bands at 320 k-points) on 16 vCPUs (AMD EPYC), summing to 2.8 min.", "BoltzTraP2, band interpolation and Boltzmann transport (16 atoms, 6 bands, 662 irreducible k-points): 13 s on 4 vCPUs (AMD EPYC).", "Together these used 45 vCPU-minutes."]}}